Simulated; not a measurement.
{"formula": "C7H6AgF3N4O3S", "space_group": "P2_1", "property": "Bader charges", "method": {"name": "r²SCAN+rVV10, with Bader's analysis of the density", "program": "our DFT code", "known_error": "In our tests on over 100 crystals, our DFT code's and VASP's mean charges of an element differed by 0.01 e in the median, and by about 0.3 e at most, in perchlorates, where our DFT code's match a calculation with all the electrons."}, "notes": ["Sites are numbered by element in the order of the structure's list, and are given only where an element's atoms differ by 0.05 e or more.", "A Bader charge is not an oxidation state: in a salt it's usually smaller, and in an alloy it also counts how the atoms share the space.", "Our own script averages the atoms' charges, and gives any maximum of the density on a bond between two like atoms of a non-metal or metalloid to those atoms.", "The remaining notes are on the crystal's structure and ground state.", "r²SCAN+rVV10 puts Cu's and Ag's filled d levels too high, so such a compound's gap is typically 0.6 to 1.1 eV too narrow, and can close."], "caution": "The crystal's structure or ground state is in some doubt; see the notes after the results.", "structure": {"cell": {"a": 8.517, "b": 6.419, "c": 9.996, "beta": 90.56}, "sites": [["Ag", "2a", -0.0119, -0.0185, 0.2642], ["C", "2a", 0.0569, 0.4678, 0.1666], ["C", "2a", 0.0773, 0.4719, 0.4232], ["C", "2a", 0.0051, 0.9586, 0.6993], ["C", "2a", 0.0274, 0.964, 0.9549], ["C", "2a", 0.2123, 0.492, 0.1292], ["C", "2a", 0.162, -0.052, 0.6628], ["C", "2a", 0.4672, 0.3191, 0.7107], ["O", "2a", 0.2904, -0.0235, 0.1681], ["O", "2a", 0.4599, 0.669, 0.8397], ["O", "2a", 0.391, 0.1542, 0.3678], ["N", "2a", 0.0696, 0.4838, 0.9421], ["N", "2a", 0.022, 0.9731, 0.4746], ["N", "2a", 0.2151, 0.4998, -0.0046], ["N", "2a", 0.1668, -0.0436, 0.5288], ["H", "2a", 0.2023, 0.478, 0.4409], ["H", "2a", 0.1518, 0.949, 0.9735], ["H", "2a", 0.3084, 0.538, 0.9369], ["H", "2a", 0.3188, 0.5036, 0.1874], ["H", "2a", 0.268, -0.066, 0.7221], ["H", "2a", 0.2615, -0.0086, 0.4708], ["S", "2a", 0.4259, 0.0567, 0.2401], ["F", "2a", 0.3371, 0.3667, 0.641], ["F", "2a", 0.4437, 0.6954, 0.3653], ["F", "2a", 0.4249, 0.2109, 0.8194]], "relaxed_in": "r²SCAN+rVV10", "starting_structure": "a measured one from the Crystallography Open Database"}, "values": {"mean_charges_e": {"Ag": 0.62, "C": 0.53, "O": -1.39, "N": -0.81, "H": 0.27, "S": 3.51, "F": -0.68}, "charges_of_unlike_sites_e": {"C1": 0.03, "C2": 0.51, "C3": 0.01, "C4": 0.51, "C5": 0.47, "C6": 0.43, "C7": 1.78, "N1": -0.77, "N2": -0.76, "N3": -0.87, "N4": -0.86, "H1": 0.13, "H2": 0.14, "H3": 0.53, "H4": 0.13, "H5": 0.15, "H6": 0.53}, "mean_basin_volumes_Å3": {"Ag": 23.3, "C": 8.7, "O": 18.4, "N": 12.3, "H": 4.7, "S": 4.7, "F": 15.1}}, "ground_state": {"method": "r²SCAN+rVV10", "program": "our DFT code", "energy_above_hull_meV_per_atom": 297, "magnetic_order": "none"}, "notes_on_the_results": {"notes": ["The basins leave out 2% of the cell, where the density is under 0.001 electrons per bohr³.", "The remaining notes are on the crystal's structure and ground state.", "The crystal's relaxation moved far from the starting structure.", "Its volume ends 7% smaller than in the measured structure from which it began. The calculation leaves out thermal and zero-point expansion."]}, "run_times": {"this_property": ["Our DFT code, r²SCAN+rVV10 single point with Bader charges (50 atoms, 72 k-points): 44 s on 16 vCPUs (AMD EPYC)."]}}